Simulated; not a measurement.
{"formula": "Sc2I3", "space_group": "C2/m", "property": "Bader charges", "method": {"name": "r²SCAN+rVV10, with Bader's analysis of the density", "program": "our DFT code", "known_error": "In our tests on over 100 crystals, our DFT code's and VASP's mean charges of an element differed by 0.01 e in the median, and by about 0.3 e at most, in perchlorates, where our DFT code's match a calculation with all the electrons."}, "notes": ["Sites are numbered by element in the order of the structure's list, and are given only where an element's atoms differ by 0.05 e or more.", "A Bader charge is not an oxidation state: in a salt it's usually smaller, and in an alloy it also counts how the atoms share the space.", "Our own script averages the atoms' charges, and gives any maximum of the density on a bond between two like atoms of a non-metal or metalloid to those atoms.", "The values leave out spin–orbit coupling."], "caution": "The crystal's structure or ground state is in some doubt; see the notes after the results.", "structure": {"cell": {"a": 18.263, "b": 3.86, "c": 10.401, "beta": 110.78}, "sites": [["Sc", "4i", 0.0734, 0, 0.2361], ["Sc", "4i", 0.4253, 0, 0.0316], ["I", "4i", 0.0794, 0, 0.7497], ["I", "4i", 0.1995, 0, 0.1343], ["I", "4i", 0.3604, 0, 0.5502]], "relaxed_in": "r²SCAN+rVV10", "starting_structure": "a calculated one from the Alexandria database"}, "values": {"mean_charges_e": {"Sc": 1.03, "I": -0.69}, "charges_of_unlike_sites_e": {"Sc1": 1.4, "Sc2": 0.65}, "mean_basin_volumes_Å3": {"Sc": 17.4, "I": 45.5}}, "ground_state": {"method": "r²SCAN+rVV10", "program": "our DFT code", "energy_above_hull_meV_per_atom": 1, "magnetic_order": "none"}, "notes_on_the_results": {"notes": ["The remaining notes are on the crystal's structure and ground state.", "At its size, the gap in r²SCAN+rVV10 is typically 20 to 40% too narrow, by our tests, and can be under half the real one."]}, "run_times": {"this_property": ["Our DFT code, r²SCAN+rVV10 single point with Bader charges (10 atoms, 120 k-points): 9 s on 16 vCPUs (AMD EPYC)."]}}